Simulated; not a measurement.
{"film": "amorphous GeSe", "guest": "Ir", "method": "Plane-wave PAW DFT in our DFT code, at Γ, in fixed periodic cells with one added atom of the guest. Many starts were proposed by a learned potential, and r²SCAN found every structure here, with a cutoff of 330 eV, coarse grids and a held total spin. Energies are single points at those structures, with a free spin and the program's search for lower electronic states, in r²SCAN, r²SCAN+rVV10 and PBEsol at 570 eV, and in HSE06 and DD-PBE0 at 510 eV. (The cutoffs are smooth, and the program's warnings quote their upper ends, 10% higher.) Another method may prefer another site, spin or path than r²SCAN's. DD-PBE0 is PBE0 with 1/ε∞ of exact exchange, here 0.11. A full shell with a wide gap was tested for a magnetic state only in r²SCAN. There is no spin–orbit coupling, and no thermal or zero-point term. A cell's highest filled and lowest empty Kohn–Sham levels are given where they lie at the guest, shifted for its images, which can put them outside the gap.", "cells": "The film is modelled by 6 periodic cells, with no surface, which were chosen from 10 for a low energy and a wide gap. First a learned NEP potential quenched them from the melt at a median rate of about 0.5 K/ps under 0.3 GPa, and the learned PET-MAD-S 1.6 annealed those. r²SCAN, in an earlier build of our DFT code, then aged each by keeping whichever of over 100 local disturbances lowered it, and r²SCAN+rVV10 relaxed it to zero stress. This record uses 2 of them.", "check_against_measurements": "We found no measured energy of solution or charge level to check these against. In As₂Se₃, cells with Cu, Ag or Au are stablest at −1 at mid-gap, while tracers of all three drift as about +1 in the real glass. In HSE06, +1 lies under 0.1 eV higher (4% of the gap or less). The guest's Bader charge is nearly the same at both, so the glass holds the two further electrons. Ten ions' bonds in silica, two silicate glasses and As₂Se₃ were a mean of 3.7% from those in X-ray absorption, and mostly too long, which missed our mark of 3%. The measured ions have compensating charges nearby, which these lack, and six are in a glass of another composition.", "known_errors": "Cells scatter by a median 0.14 eV, and in 10 trials another seed's first search moved the stablest energy by a mean of 0.15 eV (each about 6% of a typical one), and at worst by 0.65 eV. In cells four times as large, 9 energies at charge +1 moved by a mean of 0.02 eV (about 1%), 16 at +2 by 0.10 eV (2%), and 10 at higher charges by 0.25 eV (5%), and at worst by 0.53 eV. About a tenth of charged sites have a potential that is centred away from the guest, and can be further off. VASP's r²SCAN, at the same structures, differed from 21 energies of solution by a mean of 0.04 eV (1.5%). A search twice as hard found a site over 0.1 eV lower for 16 of 81 charges, and ended that much higher for 3. Real films have rarer and deeper sites, and other defects, than a few small cells do, and their density may differ.", "film_alone": {"atoms_in_a_cell": {"Ge": 52, "Se": 52}, "density_g_per_cm3": 4.72, "r²SCAN_permittivity_at_Γ_as_a_median_of_three_cells": {"static": 15.19, "optical": 8.98}, "gap_at_Γ_eV": {"r²SCAN": 0.98, "r²SCAN+rVV10": 0.97, "PBEsol": 0.78, "HSE06": 1.33, "DD-PBE0": 1.3}}, "definitions": "An energy of solution is that of moving one atom from its own crystal (fcc Ir, relaxed in each semilocal method on a dense mesh), or from the vacuum, to the lowest site found in a cell. Any electrons go to or from the middle of that method's gap. A real contact sets another Fermi level, and each eV higher adds the charge × 1 eV, so a negative energy needn't mean that the metal dissolves. A charge is the whole cell's, and needn't be the guest's oxidation state. Its images are corrected by Kumagai and Oba's scheme. Charges from −1 to +3 were tried. A learned potential relaxed over 100 starts in a cell, in its voids and its bonds, and at each charge r²SCAN relaxed the lowest few and some others. The guest replaces no atom, so a slow reaction with the film could end lower. A charge has values only if r²SCAN leaves no loose electron, hole or spin in the film in at least half of the cells, though the film's own bonds may take up or give a pair of electrons. A level under 0 or over the gap lies in a band. Two of the film's atoms count as bonded up to 0.33 Å over their covalent radii's sum, unless both are Si, Ge, B or P and they share two or more N, O or C neighbours. A bond is listed as broken or made only if their distance also changes by over 0.5 Å, and a metal's contacts with metals, Si or Ge aren't listed.", "stablest_charge_at_mid-gap": {"r²SCAN": "+1", "r²SCAN+rVV10": "+1", "PBEsol": "+1", "HSE06": "+1", "DD-PBE0": "+1"}, "its_mean_energy_of_solution_eV": {"from_its_crystal": {"r²SCAN": -0.7, "r²SCAN+rVV10": -0.67, "PBEsol": -0.73}, "from_the_free_atom": {"r²SCAN": -7.8, "r²SCAN+rVV10": -8.25, "PBEsol": -9.11, "HSE06": -7.31, "DD-PBE0": -7.63}}, "references'_moments_μB": {"the_free_atom": 3.0}, "mean_charge_levels_over_the_valence_edge_eV": {"r²SCAN": {"+3/+1": 0.11, "+1/−1": 0.53}, "r²SCAN+rVV10": {"+3/+1": 0.09, "+1/−1": 0.53}, "PBEsol": {"+3/+1": -0.05, "+1/−1": 0.47}, "HSE06": {"+3/+1": 0.33, "+1/−1": 0.73}, "DD-PBE0": {"+3/+1": 0.25, "+1/−1": 0.73}}, "methods_agree_on": {"the_stablest_charge": true, "the_sign_from_its_crystal": true, "the_sign_from_the_free_atom": true}, "by_charge": {"−1": {"mean_from_its_crystal_eV": {"r²SCAN": -0.61, "r²SCAN+rVV10": -0.59, "PBEsol": -0.58}, "mean_from_the_free_atom_eV": {"r²SCAN": -7.71, "r²SCAN+rVV10": -8.16, "PBEsol": -8.95, "HSE06": -7.18, "DD-PBE0": -7.47}, "r²SCAN_lowest_sites": {"cell 1": {"from_its_crystal_eV": -0.74, "charge_correction_in_that_eV": 0.12, "film's_bonds_changed": {"broken": {"Ge–Se": 3, "Ge–Ge": 1}, "made": {"Ge–Se": 2}}, "neighbours_Å": "Ge 2.43, Ge 2.43, Ge 2.45, Se 2.46, Se 2.54, Se 2.61", "guest's_Bader_charge_e": -0.32, "cell's_moment_μB": 0, "atoms_within_3.6_Å_of_the_guest_xyz": "Ge -1.57 1.81 -0.37; Ge 1.88 1.54 0.03; Ge -1.91 -1.51 0.30; Se 0.13 0.17 2.45; Se 0.17 0.01 -2.54; Se 1.49 -2.13 -0.24"}, "cell 2": {"from_its_crystal_eV": -0.48, "charge_correction_in_that_eV": 0.09, "film's_bonds_changed": {"broken": {"Ge–Se": 3}, "made": {"Ge–Se": 2}}, "neighbours_Å": "Ge 2.35, Ge 2.38, Ge 2.43, Se 2.52, Se 2.58, Se 2.65", "guest's_Bader_charge_e": -0.37, "cell's_moment_μB": 0, "atoms_within_3.6_Å_of_the_guest_xyz": "Ge -0.07 1.69 -1.64; Ge 1.72 1.11 1.21; Ge 1.46 -1.01 -1.67; Se -1.95 -1.20 -1.05; Se 0.08 -1.65 1.98; Se -1.44 1.66 1.49"}}}, "0": {"mean_from_its_crystal_eV": {"r²SCAN": -0.65, "r²SCAN+rVV10": -0.63, "PBEsol": -0.61}, "mean_from_the_free_atom_eV": {"r²SCAN": -7.75, "r²SCAN+rVV10": -8.2, "PBEsol": -8.98, "HSE06": -7.23, "DD-PBE0": -7.54}, "r²SCAN_lowest_sites": {"cell 1": {"from_its_crystal_eV": -0.77, "film's_bonds_changed": {"broken": {"Ge–Se": 3}, "made": {"Ge–Se": 3}}, "neighbours_Å": "Ge 2.40, Ge 2.44, Ge 2.45, Ge 2.45, Se 2.57, Se 2.73", "guest's_Bader_charge_e": -0.47, "cell's_moment_μB": 1.0, "atoms_within_3.6_Å_of_the_guest_xyz": "Ge -0.70 0.05 -2.29; Ge 0.56 -0.17 2.36; Ge -0.73 -2.31 -0.36; Ge -2.20 0.85 0.66; Se 2.39 -0.86 -0.42; Se 0.79 2.61 -0.04"}, "cell 2": {"from_its_crystal_eV": -0.52, "film's_bonds_changed": {"broken": {"Ge–Se": 3, "Ge–Ge": 1}, "made": {"Ge–Se": 2}}, "neighbours_Å": "Ge 2.35, Ge 2.42, Ge 2.43, Se 2.57, Se 2.60, Se 2.61", "guest's_Bader_charge_e": -0.4, "cell's_moment_μB": 1.0, "guest's_Hirshfeld_moment_μB": 0.09, "atoms_within_3.6_Å_of_the_guest_xyz": "Ge -0.05 1.64 -1.69; Ge 1.43 -1.10 -1.60; Ge 1.92 1.09 1.01; Se 0.00 -1.58 2.04; Se -2.02 -1.22 -1.07; Se -1.39 1.67 1.44"}}}, "+1": {"mean_from_its_crystal_eV": {"r²SCAN": -0.7, "r²SCAN+rVV10": -0.67, "PBEsol": -0.73}, "mean_from_the_free_atom_eV": {"r²SCAN": -7.8, "r²SCAN+rVV10": -8.25, "PBEsol": -9.11, "HSE06": -7.31, "DD-PBE0": -7.63}, "r²SCAN_lowest_sites": {"cell 1": {"from_its_crystal_eV": -0.73, "charge_correction_in_that_eV": 0.05, "film's_bonds_changed": {"broken": {"Ge–Se": 2}, "made": {"Ge–Se": 2}}, "neighbours_Å": "Ge 2.40, Ge 2.43, Ge 2.45, Ge 2.45, Se 2.57, Se 2.79", "guest's_Bader_charge_e": -0.47, "cell's_moment_μB": 0, "atoms_within_3.6_Å_of_the_guest_xyz": "Ge -0.65 0.03 -2.31; Ge -0.76 -2.29 -0.36; Ge -2.20 0.88 0.63; Ge 0.52 -0.12 2.39; Se 2.42 -0.78 -0.33; Se 0.80 2.67 -0.07"}, "cell 2": {"from_its_crystal_eV": -0.67, "charge_correction_in_that_eV": 0.03, "film's_bonds_changed": {"broken": {"Ge–Se": 3, "Ge–Ge": 1}, "made": {"Ge–Se": 3}}, "neighbours_Å": "Ge 2.36, Ge 2.40, Ge 2.41, Se 2.54, Se 2.57, Se 2.61", "guest's_Bader_charge_e": -0.36, "cell's_moment_μB": 0, "atoms_within_3.6_Å_of_the_guest_xyz": "Ge -0.06 1.63 -1.70; Ge 1.85 1.10 1.06; Ge 1.40 -1.13 -1.61; Se -1.96 -1.23 -1.03; Se -0.02 -1.58 2.03; Se -1.37 1.68 1.46"}}}, "+2": {"mean_from_its_crystal_eV": {"r²SCAN": -0.23, "r²SCAN+rVV10": -0.19, "PBEsol": -0.18}, "mean_from_the_free_atom_eV": {"r²SCAN": -7.33, "r²SCAN+rVV10": -7.77, "PBEsol": -8.56, "HSE06": -6.83, "DD-PBE0": -7.08}, "r²SCAN_lowest_sites": {"cell 1": {"from_its_crystal_eV": -0.09, "charge_correction_in_that_eV": 0.22, "film's_bonds_changed": {"broken": {"Ge–Se": 2}, "made": {"Ge–Se": 2}}, "neighbours_Å": "Ge 2.40, Ge 2.43, Ge 2.44, Ge 2.46, Se 2.56, Se 2.80", "guest's_Bader_charge_e": -0.46, "cell's_moment_μB": 1.0, "guest's_Hirshfeld_moment_μB": 0.01, "atoms_within_3.6_Å_of_the_guest_xyz": "Ge -0.66 0.01 -2.31; Ge -0.78 -2.28 -0.32; Ge -2.19 0.88 0.61; Ge 0.57 -0.12 2.39; Se 2.41 -0.79 -0.33; Se 0.80 2.68 -0.05"}, "cell 2": {"from_its_crystal_eV": -0.37, "charge_correction_in_that_eV": 0.19, "film's_bonds_changed": {"broken": {"Ge–Se": 4, "Ge–Ge": 1}, "made": {"Ge–Se": 4}}, "neighbours_Å": "Ge 2.35, Ge 2.42, Ge 2.42, Se 2.58, Se 2.58, Se 2.61", "guest's_Bader_charge_e": -0.38, "cell's_moment_μB": 1.0, "guest's_Hirshfeld_moment_μB": 0.09, "atoms_within_3.6_Å_of_the_guest_xyz": "Ge -0.05 1.63 -1.70; Ge 1.42 -1.14 -1.59; Ge 1.94 1.07 0.98; Se -0.02 -1.57 2.05; Se -2.04 -1.22 -1.01; Se -1.38 1.66 1.47"}}}, "+3": {"mean_from_its_crystal_eV": {"r²SCAN": 0.06, "r²SCAN+rVV10": 0.12, "PBEsol": 0.15}, "mean_from_the_free_atom_eV": {"r²SCAN": -7.04, "r²SCAN+rVV10": -7.46, "PBEsol": -8.23, "HSE06": -6.65, "DD-PBE0": -6.82}, "r²SCAN_lowest_sites": {"cell 1": {"from_its_crystal_eV": 0.32, "charge_correction_in_that_eV": 0.51, "film's_bonds_changed": {"broken": {"Ge–Se": 3}, "made": {"Ge–Se": 2}}, "neighbours_Å": "Ge 2.42, Ge 2.45, Se 2.49, Ge 2.50, Se 2.52, Se 2.55", "guest's_Bader_charge_e": -0.25, "cell's_moment_μB": 0, "atoms_within_3.6_Å_of_the_guest_xyz": "Ge -0.69 2.30 -0.29; Ge 2.09 1.26 0.22; Se 0.01 0.14 2.48; Ge -2.08 -1.34 0.34; Se 0.11 -0.07 -2.52; Se 1.19 -2.24 -0.23"}, "cell 2": {"from_its_crystal_eV": -0.19, "charge_correction_in_that_eV": 0.51, "film's_bonds_changed": {"broken": {"Ge–Se": 4, "Ge–Ge": 1}, "made": {"Ge–Se": 4}}, "neighbours_Å": "Ge 2.36, Ge 2.41, Ge 2.42, Se 2.54, Se 2.58, Se 2.61", "guest's_Bader_charge_e": -0.34, "cell's_moment_μB": 0, "atoms_within_3.6_Å_of_the_guest_xyz": "Ge -0.05 1.64 -1.70; Ge 1.90 1.09 1.00; Ge 1.40 -1.17 -1.59; Se -1.99 -1.21 -1.01; Se -0.01 -1.56 2.06; Se -1.35 1.67 1.48"}}}}, "doubts": ["Some of these results are doubtful; see the notes after them."], "notes_on_the_results": {"doubts": ["At charge 0 in cell 1, in r²SCAN, r²SCAN+rVV10, PBEsol, HSE06 and DD-PBE0, much of the spin lies in the film, away from the guest.", "At charge 0 in cell 1, the program questions the state or energy in r²SCAN, r²SCAN+rVV10 and PBEsol (unconfirmed_state).", "At charge 0 in cell 2, the charge may only just stay at the guest, as it didn't in the search's first look, which can have been at another site.", "At charge +2 in cell 1, in r²SCAN, r²SCAN+rVV10, PBEsol, HSE06 and DD-PBE0, a hole lies in the film, or in a new bond between its anions.", "At charge +2 in cell 2, in PBEsol, an electron lies in the film, away from the guest."]}, "run_times": ["the guest's starting places, by geometry alone, 2 runs: 32 to 34 s each on 4 vCPUs (Intel Xeon).", "relaxations with a learned potential, and not DFT, 20 runs (105 atoms): 5 to 21 s each on one shared H100.", "relaxations at each charge, in r²SCAN at the searches' cutoff, in our DFT code, 2 runs (105 atoms): 296 to 320 s each on one H100.", "relaxations at each charge, in r²SCAN at the searches' cutoff, in our DFT code (105 atoms): 3,826 s on 4 vCPUs (AMD EPYC 9755).", "single points in r²SCAN, then r²SCAN+rVV10, then PBEsol, with the search for lower states, in our DFT code, 12 runs (104 to 105 atoms): 242 to 1,913 s each on 8 vCPUs (AMD EPYC, AMD EPYC 9755).", "single points in HSE06, then DD-PBE0, with the search for lower states, in our DFT code, 2 runs (104 atoms): 42 to 49 s each on one H200.", "single points in HSE06, then DD-PBE0, with the search for lower states, in our DFT code, 10 runs (105 atoms): 38 to 73 s each on one H100.", "relaxations of the film with the guest taken out, in r²SCAN at the searches' cutoff, in our DFT code, 2 runs (104 atoms): 820 to 1,182 s each on 4 vCPUs (AMD EPYC 9755).", "single points in r²SCAN, with the search for lower states, in our DFT code, 2 runs (104 atoms): 586 to 744 s each on 8 vCPUs (AMD EPYC 9755).", "the free atom in r²SCAN, in our DFT code (1 atoms): 272 s on 8 vCPUs (AMD EPYC).", "the free atom in r²SCAN+rVV10, in our DFT code (1 atoms): 353 s on 8 vCPUs (AMD EPYC).", "the free atom in PBEsol, in our DFT code (1 atoms): 389 s on 8 vCPUs (AMD EPYC).", "the free atom in HSE06, in our DFT code (1 atoms): 138 s on 8 vCPUs (AMD EPYC).", "the free atom in DD-PBE0, in our DFT code (1 atoms): 227 s on 8 vCPUs (AMD EPYC).", "the guest's own crystal, relaxed in r²SCAN, in our DFT code (1 atoms): 13 s on 8 vCPUs (AMD EPYC).", "the guest's own crystal, relaxed in r²SCAN+rVV10, in our DFT code (1 atoms): 15 s on 8 vCPUs (AMD EPYC).", "the guest's own crystal, relaxed in PBEsol, in our DFT code (1 atoms): 10 s on 8 vCPUs (AMD EPYC)."]}